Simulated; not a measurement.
{"formula": "ScMgRhIn3", "space_group": "Pmma", "property": "relaxed structure and formation energy", "method": {"name": "r²SCAN", "program": "dft", "known_error": "On alloys and other crystals with few anions or none in our tests, it missed measured formation enthalpies by 0.05 eV per atom and volumes by 1.5% on average. Its competing phases and elements may have used any of our builds. Put on one zero, their energies agreed within 0.13 meV per atom in nine of ten, but about one magnetic run in fifty ended in another state."}, "notes": ["A learned potential took the relaxation's first steps, and DFT finished it. No distortion of lower symmetry was looked for, except any that an order of spins or orbitals brings, so the crystal may be unstable against one.", "The hull is built from a list of measured and predicted phases of these elements, in the same method. Most of those were relaxed by a learned potential and then loosely by DFT, which in a few left the potential's cell as it was.", "In our tests the cohesive energies of 22 transition metals missed by 0.4 eV per atom on average, and a compound carries its elements' errors in proportion.", "The states at the Fermi level are averaged over about 0.1 eV.", "A label such as In1 counts that element's sites, in the structure's order.", "The formation energy is relative to hcp Sc (ferromagnetic in r²SCAN, unlike the real metal; the moments lower that metal by about 40 meV per Sc atom), hcp Mg, fcc Rh and tetragonal In.", "Our list of phases has no other structure of this formula, so none was compared."], "values": {"formation_energy_eV_per_atom": -0.485, "energy_above_hull_meV_per_atom": 29, "cohesive_energy_eV_per_atom": 3.55, "band_gap_eV": 0.0, "states_at_fermi_level_per_eV_per_atom": 0.28, "unenhanced_sommerfeld_coefficient_mJ_per_K2_per_mol_of_atoms": 0.65, "density_g_per_cm3": 6.93, "volume_Å3_per_atom": 20.64, "magnetic_order": "none", "dimensions_of_bonding": 3, "is_polar": false, "nearest_neighbours_Å": {"Mg–Rh": 2.63, "Rh–In": 2.73, "Sc–Rh": 2.79}, "neighbours": {"Sc": "1 Rh at 2.79 Å and 10 In (2 at 3.16, 4 at 3.27 and 4 at 3.34 Å)", "Mg": "2 Rh at 2.63 Å (180° apart) and 8 In (4 at 2.97 and 4 at 3.05 Å)", "Rh": "2 Mg at 2.63 Å, 6 In (4 at 2.73 and 2 at 2.82 Å) and 1 Sc at 2.79 Å", "In1": "2 Rh at 2.82 Å, 4 Mg at 2.97 Å, 4 In (2 at 3.14 and 2 at 3.36 Å) and 2 Sc at 3.16 Å [distorted cuboctahedron]", "In2": "2 Rh at 2.73 Å, 3 In (1 at 2.86, 1 at 3.14 and 1 at 3.36 Å), 2 Mg at 3.05 Å and 4 Sc (2 at 3.27 and 2 at 3.34 Å)"}, "shortest_distances_of_other_pairs_Å": {"Sc–Mg": 3.75, "Sc–Sc": 3.88, "Mg–Mg": 3.88, "Rh–Rh": 3.88}, "lowest_mixture_of_other_formulas": [{"formula": "ScMgIn2", "space_group": "P4/mmm", "share_of_atoms": 0.389, "formation_energy_eV_per_atom": -0.439, "structure_is_from": "Alexandria"}, {"formula": "ScRhIn5", "space_group": "P4/mmm", "share_of_atoms": 0.292, "formation_energy_eV_per_atom": -0.459, "structure_is_by_analogy": true}, {"formula": "MgRhIn", "space_group": "P4_2/mmc", "share_of_atoms": 0.208, "formation_energy_eV_per_atom": -0.513, "structure_is_from": "Alexandria"}, {"formula": "ScRh2In", "space_group": "Fm-3m", "share_of_atoms": 0.111, "formation_energy_eV_per_atom": -0.926, "structure_is_from": "the Materials Project"}], "energy_above_that_mixture_meV_per_atom": 29}, "structure": {"cell": {"a": 8.697, "b": 3.881, "c": 7.338}, "sites": [["Sc", "2e", 0.25, 0, 0.4171], ["Mg", "2a", 0, 0, 0], ["Rh", "2e", 0.25, 0, 0.7978], ["In", "2f", 0.25, 0.5, 0.0771], ["In", "4j", 0.0499, 0.5, 0.6855]], "relaxed_in": "r²SCAN", "before_relaxation": {"source": "a calculated one, made by putting other elements into a structure from the Materials Project or the Crystallography Open Database and relaxing it with the learned potential PET-OMat", "space_group": "Pmma", "cell": {"a": 8.521, "b": 4.152, "c": 7.201}, "sites": [["Sc", "2e", 0.25, 0, 0.4089], ["Mg", "2a", 0, 0, 0], ["Rh", "2e", 0.25, 0, 0.7893], ["In", "2f", 0.25, 0.5, 0.0723], ["In", "4j", 0.0541, 0.5, 0.6867]]}}, "notes_on_the_results": {"notes": ["No lower state came from starting with parallel or opposed spins.", "Its electrons could fill whole bands, but these overlap the next by at least 1.93 eV."]}, "run_times": {"relaxation_and_ground_state": ["The learned potential PET-MAD, first guess at the structure, which DFT may not use (12 atoms): 13 s on 4 vCPUs (AMD EPYC).", "r²SCAN single point, 8 runs (12 atoms): from 11 s (40 k-points, spin-polarised) to 36 s (126 k-points, spin-polarised, light settings) on 4 vCPUs (AMD EPYC), summing to 2.6 min.", "r²SCAN single point, 5 runs: from 10 s (12 atoms, 360 k-points) to 31 s (24 atoms, 72 k-points, spin-polarised, light settings) on 16 vCPUs (AMD EPYC), summing to 95 s.", "r²SCAN relaxation, 3 runs (12 atoms): from 8 s (168 k-points, 2 steps) to 25 s (168 k-points, 13 steps) on 16 vCPUs (AMD EPYC), summing to 46 s.", "r²SCAN single point with band energies (12 atoms, 200 k-points, bands at 176 k-points): 12 s on 16 vCPUs (AMD EPYC).", "Together these used 52 vCPU-minutes."]}}